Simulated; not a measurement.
{"formula": "Zr3TiO8", "space_group": "I-42m", "property": "Pockels effect", "method": {"name": "r²SCAN perturbation theory for χ⁽²⁾, the Raman tensors, the Born charges and the vibrations at Γ, in a clamped cell at 0 K and at low optical frequency", "program": "The DFT code, with our own scripts for combining those by Veithen, Gonze and Ghosez's formula", "known_error": "In our tests on ten bulk crystals with gaps over 1.5 eV in r²SCAN, a main entry was typically 16% from the measured one and 0.6 to 1.3 times it, but three or four times off against films of AlN and GaN, and other entries were rougher."}, "notes": ["r is in Voigt's notation, with x, y and z along a, b and c. Symmetry gives the entries that aren't listed, and all change sign in the inverted crystal.", "Each largest value is over all polarisations of the light and directions of the field. The field's sense, which isn't given, is the one that makes r positive, and its parts' signs follow that.", "A field E changes the refractive index n by −n³rE/2.", "The remaining notes are on the crystal's structure and ground state.", "In a wide-gap oxide of Ti, V, Nb, Ta, Mo or W, the gap in r²SCAN is typically 0 to 15% below the measured edge of absorption, by our tests."], "caution": "The crystal's structure or ground state is in some doubt; see the notes after the results.", "structure": {"cell": {"a": 5.041, "c": 10.462}, "sites": [["Zr", "2a", 0, 0, 0], ["Zr", "4d", 0, 0.5, 0.25], ["Ti", "2b", 0, 0, 0.5], ["O", "8i", 0.2073, 0.2073, 0.1572], ["O", "8i", 0.2222, 0.2222, 0.4085]], "relaxed_in": "r²SCAN", "starting_structure": "a calculated one from the Materials Project"}, "values": {"largest_r_pm_per_V": 2.03, "largest_n3r_pm_per_V": 23.7, "largest_n3r_over_the_permittivity_along_the_field_pm_per_V": 0.52, "of_the_largest_r": {"light_polarised": "at θ = 45° from z and φ = 45° from x", "field": "at θ = 88° from z and φ = −135° from x", "electrons_part_pm_per_V": -0.05, "ions_part_pm_per_V": 2.09, "clamped_permittivity_along_the_field": 48.6, "vibrations_that_give_most": [{"frequency_cm-1": 103, "part_pm_per_V": 2.59, "kinetic_energy": "68% on O and 32% on Zr"}, {"frequency_cm-1": 522, "part_pm_per_V": 0.81, "kinetic_energy": "77% on O and 18% on Ti"}, {"frequency_cm-1": 260, "part_pm_per_V": -0.51, "kinetic_energy": "50% on Zr, 30% on O and 20% on Ti"}]}, "of_the_largest_n3r_over_the_permittivity": {"light_polarised": "at θ = 49° from z and φ = 45° from x", "field": "at θ = 45° from z and φ = −135° from x", "refractive_index": 2.273, "r_pm_per_V": 1.49, "electrons_part_pm_per_V": -0.02, "ions_part_pm_per_V": 1.51, "clamped_permittivity_along_the_field": 33.4, "vibrations_that_give_most": [{"frequency_cm-1": 103, "part_pm_per_V": 1.82, "kinetic_energy": "68% on O and 32% on Zr"}, {"frequency_cm-1": 522, "part_pm_per_V": 0.57, "kinetic_energy": "77% on O and 18% on Ti"}]}, "r_pm_per_V": {"r41": -2.03, "r63": 0.15}, "electrons_parts_pm_per_V": {"r41": 0.05, "r63": 0.05}, "ions_parts_pm_per_V": {"r41": -2.09, "r63": 0.11}, "refractive_indices_for_light_polarised": {"across c": 2.338, "along c": 2.196}}, "ground_state": {"method": "r²SCAN", "program": "dft", "energy_above_hull_meV_per_atom": 22, "magnetic_order": "none"}, "notes_on_the_results": {"notes": ["The electrons' response keeps r²SCAN's own gap, which is about 4.0 eV on its k-mesh, though a mesh can miss the band edges. The cell is clamped, as above its acoustic resonances, so the part that a piezoelectric strain adds is left out.", "The product n³r is largest for about the same light and field as r.", "The remaining notes are on the crystal's structure and ground state.", "In a separate calculation of its elastic constants at 0 K, a strain lowered the structure's energy, so it came out mechanically unstable. These values are for it undistorted."]}, "run_times": {"this_property": ["r²SCAN DFPT Raman tensors and χ⁽²⁾ with their ground state (12 atoms, 3×3×3 k-mesh, 4×4×4 k-mesh for the density and further k-points of its own for the field's response): 55 s on 16 vCPUs (Intel Xeon).", "r²SCAN DFPT Γ-point phonons, permittivity and Born charges with their ground state (12 atoms, 75 k-points, further k-points of its own for the field's response): 16 s on 16 vCPUs (Intel Xeon).", "Together these used 19 vCPU-minutes."]}}